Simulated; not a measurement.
{"material": "amorphous Si₉₀Y₁₀ oxynitride with 63% N", "family": "silicate glasses and oxynitrides", "design": {"base": "Si", "second": "Y", "second_percent": 10, "third": null, "third_percent": 0, "fourth": null, "fourth_percent": 0, "nitrogen": 63}, "nominal_atomic_percent": {"N": 37.63, "O": 22.1, "Si": 36.25, "Y": 4.03}, "method": "One cell of this glass, which learned potentials quenched from the melt and DFT then relaxed. One cell's values scatter about the glass's. Springs kept the hot anions from pairing. So fast a quench leaves more disorder than a real glass has, and the composition may really crystallise or unmix. VASP then calculated the cells in r²SCAN+rVV10 at one k-point, without spin. A learned potential proposes how the ions follow a strain or a field, and directions in which it slides are pinned. That can leave one cell's modulus a fifth too high. The moduli are Voigt's averages, an upper bound. Neighbours are counted within 1.32 times the cation's usual distance to its three nearest anions, and their means are over the cations. The mean bond length averages each kind of bond's median. The formation energy is from the elements' crystals and molecules, with no correction. The electrons' responses are plain r²SCAN's. The spectrum is of independent electrons on a finer mesh, with the empty bands raised by HSE06's shift. Tauc's line is fitted where α is 30,000 to 200,000 per cm, and no gap is given where it ends well below the cells' lowest transitions. The index is at 633 nm, from ε∞ in a finite field, with that spectrum's dispersion.", "check_against_measurements": {"summary": "Against measurements on dense films and bulk glasses of oxides and oxynitrides, this method's mean error, and its root-mean-square error in a change, were: density 1% low and 5% (45 cases); Young's modulus 18% low and 21% (29 cases); index 1% high and 3% (34 cases); dielectric constant κ 3% low and 37% (76 cases); Tauc gap 13% low and 23% (31 cases, and 1 with no value). Over amorphous materials of all sorts, they were 1% high and 2% for 50 bond lengths, and 1% high and 13% for 53 coordination numbers. No formation energy or thermal conductivity was compared.", "properties": {"density": {"bar": "met", "least_change_taken_as_resolved": "12%"}, "Young's modulus": {"bar": "missed, with an error in a change of 21% (23% among films), against a bar of 11% and 64% for predicting no change", "least_change_taken_as_resolved": "26%"}, "refractive index": {"bar": "missed, with an error in a change of 4.1% among films, against a bar of 3.5% and 19% for predicting no change", "least_change_taken_as_resolved": "7%"}, "dielectric constant κ": {"bar": "missed, with an error in a change of 37% (45% among films), against a bar of 15% and 90% for predicting no change", "least_change_taken_as_resolved": "45%"}, "Tauc gap": {"bar": "missed, with an error in a change of 23%, against a bar of 9% and 39% for predicting no change", "least_change_taken_as_resolved": "26%"}, "mean bond length": {"bar": "missed, with an error in a change of 2.7% among films, against a bar of 2% and 22% for predicting no change", "least_change_taken_as_resolved": "4%"}, "mean coordination number": {"bar": "missed, with an error in a change of 13% (15% among films), against a bar of 10% and 69% for predicting no change", "least_change_taken_as_resolved": "17%"}}}, "atoms_in_the_cell": {"N": 38, "O": 23, "Si": 37, "Y": 4}, "density_g_per_cm3": 3.148, "youngs_modulus_gpa": 162.016, "mean_coordination": 4.293, "mean_bond_length_angstrom": 1.799, "formation_energy_ev_per_atom": -1.799, "static_dielectric_constant": 8.635, "refractive_index": 1.894, "tauc_gap_ev": 4.575, "bulk_modulus_gpa": 125.8, "shear_modulus_gpa": 63.024, "electronic_dielectric_constant": 3.497, "hse06_gap_between_levels_at_gamma_ev": 4.324, "failures": [], "structure_from_the_learned_potential": {"cubic_cell_side_angstrom": 10.677, "positions_angstrom": {"N": [[10.175, 4.098, 5.832], [3.608, 2.36, 4.739], [4.96, 4.654, 5.664], [3.467, 9.359, 4.113], [3.554, 2.677, 1.889], [0.93, 6.081, 4.48], [9.438, 0.527, 1.391], [6.534, 6.662, 10.611], [7.921, 7.846, 3.392], [7.339, 10.569, 2.996], [2.056, 4.341, 6.018], [6.199, 2.704, 3.69], [8.804, 2.104, 4.009], [0.835, 5.508, 1.864], [4.739, 0.674, 3.285], [6.171, 0.519, 8.136], [7.842, 8.881, 0.79], [3.887, 3.173, 7.634], [1.144, 3.883, 8.465], [1.183, 3.465, 3.443], [0.324, 6.336, 7.283], [6.664, 0.594, 0.246], [10.199, 2.035, 9.657], [5.322, 8.969, 9.562], [6.756, 6.708, 5.835], [2.668, 9.049, 8.977], [8.548, 1.532, 7.102], [9.669, 10.059, 4.226], [0.09, 10.002, 7.081], [4.026, 0.67, 10.231], [7.265, 4.957, 3.73], [5.404, 3.102, 10.454], [2.768, 7.215, 2.423], [1.107, 7.204, 10.522], [9.809, 7.887, 5.455], [0.782, 2.444, 1.319], [5.392, 8.469, 1.968], [2.964, 9.217, 1.048]], "O": [[2.773, 2.975, 10.064], [6.354, 5.152, 7.987], [4.247, 9.065, 6.781], [9.391, 4.19, 2.504], [2.417, 0.053, 5.771], [3.953, 6.957, 0.051], [4.512, 6.816, 7.825], [9.244, 4.327, 8.412], [1.209, 0.13, 10.541], [8.792, 10.6, 9.48], [7.414, 3.533, 6.009], [8.81, 7.508, 9.067], [7.699, 2.481, 9.458], [6.437, 0.689, 5.53], [10.403, 4.561, 0.011], [7.578, 2.893, 1.476], [1.852, 1.356, 7.929], [1.901, 8.068, 6.067], [0.216, 1.64, 5.772], [8.076, 9.593, 6.565], [0.097, 7.936, 2.826], [2.016, 0.792, 3.196], [9.2, 6.624, 0.774]], "Si": [[5.546, 5.941, 6.755], [7.256, 0.278, 6.888], [3.042, 9.128, 5.706], [6.29, 0.857, 3.93], [0.724, 4.675, 7.079], [2.74, 10.168, 10.323], [0.031, 6.108, 0.527], [2.511, 7.584, 0.703], [6.375, 4.002, 4.87], [1.065, 0.633, 6.712], [3.563, 3.578, 5.992], [8.202, 10.479, 0.353], [6.83, 2.306, 0.187], [3.971, 2.274, 0.223], [10.388, 3.695, 9.341], [5.402, 7.888, 0.272], [0.231, 3.932, 2.048], [1.241, 6.71, 2.957], [1.958, 2.276, 2.539], [8.088, 7.38, 10.551], [2.462, 2.786, 8.469], [5.577, 0.017, 9.649], [7.017, 8.96, 2.337], [3.266, 0.501, 4.217], [0.616, 7.084, 5.794], [9.601, 9.574, 5.945], [0.914, 4.378, 4.765], [4.143, 8.481, 8.328], [4.526, 2.39, 3.271], [8.863, 1.445, 8.809], [8.979, 0.559, 3.15], [9.567, 8.378, 3.795], [9.416, 2.469, 5.711], [7.319, 6.542, 4.283], [0.092, 1.222, 0.403], [3.705, 8.705, 2.551], [8.028, 3.441, 2.954]], "Y": [[0.497, 8.311, 8.655], [8.601, 6.031, 7.353], [6.174, 2.814, 7.762], [5.007, 5.241, 9.751]]}}, "structure_relaxed_by_dft": {"cubic_cell_side_angstrom": 10.657, "positions_angstrom": {"N": [[10.146, 4.107, 5.826], [3.602, 2.348, 4.739], [4.952, 4.64, 5.649], [3.464, 9.347, 4.111], [3.548, 2.673, 1.889], [0.938, 6.069, 4.481], [9.419, 0.513, 1.381], [6.52, 6.641, 10.581], [7.922, 7.841, 3.378], [7.334, 10.55, 2.986], [2.046, 4.315, 6.013], [6.19, 2.706, 3.683], [8.779, 2.102, 3.998], [0.848, 5.503, 1.862], [4.73, 0.666, 3.283], [6.14, 0.515, 8.12], [7.824, 8.858, 0.778], [3.886, 3.176, 7.628], [1.136, 3.873, 8.457], [1.18, 3.462, 3.427], [0.333, 6.335, 7.293], [6.648, 0.592, 0.244], [10.174, 2.024, 9.635], [5.309, 8.948, 9.547], [6.724, 6.707, 5.81], [2.663, 9.036, 8.951], [8.513, 1.526, 7.085], [9.664, 10.041, 4.214], [0.08, 9.993, 7.066], [4.007, 0.669, 10.212], [7.268, 4.952, 3.716], [5.392, 3.091, 10.422], [2.775, 7.209, 2.429], [1.106, 7.186, 10.501], [9.785, 7.862, 5.446], [0.781, 2.421, 1.314], [5.387, 8.456, 1.963], [2.962, 9.198, 1.041]], "O": [[2.757, 2.972, 10.054], [6.345, 5.151, 7.964], [4.26, 9.057, 6.765], [9.386, 4.181, 2.501], [2.407, 0.058, 5.766], [3.948, 6.934, 0.045], [4.484, 6.801, 7.801], [9.224, 4.328, 8.407], [1.184, 0.097, 10.507], [8.778, 10.564, 9.457], [7.43, 3.538, 5.993], [8.799, 7.495, 9.049], [7.685, 2.47, 9.436], [6.418, 0.705, 5.52], [10.393, 4.526, 0.042], [7.566, 2.893, 1.464], [1.854, 1.352, 7.918], [1.908, 8.051, 6.069], [0.199, 1.656, 5.773], [8.049, 9.567, 6.543], [0.119, 7.927, 2.823], [1.999, 0.782, 3.195], [9.181, 6.598, 0.773]], "Si": [[5.527, 5.937, 6.735], [7.225, 0.268, 6.874], [3.044, 9.114, 5.7], [6.283, 0.855, 3.916], [0.715, 4.671, 7.077], [2.73, 10.145, 10.299], [0.033, 6.094, 0.532], [2.509, 7.559, 0.705], [6.373, 4.006, 4.86], [1.052, 0.644, 6.7], [3.558, 3.57, 5.986], [8.181, 10.454, 0.349], [6.814, 2.3, 0.184], [3.959, 2.273, 0.225], [10.366, 3.681, 9.333], [5.396, 7.869, 0.272], [0.238, 3.927, 2.016], [1.255, 6.694, 2.962], [1.947, 2.267, 2.538], [8.069, 7.358, 10.533], [2.46, 2.786, 8.456], [5.554, 0.016, 9.634], [7.011, 8.943, 2.329], [3.256, 0.507, 4.221], [0.619, 7.072, 5.795], [9.578, 9.557, 5.929], [0.908, 4.365, 4.754], [4.138, 8.469, 8.309], [4.52, 2.382, 3.267], [8.846, 1.429, 8.784], [8.973, 0.561, 3.143], [9.56, 8.363, 3.785], [9.368, 2.488, 5.698], [7.314, 6.54, 4.268], [0.086, 1.203, 0.396], [3.707, 8.701, 2.544], [8.019, 3.44, 2.944]], "Y": [[0.477, 8.319, 8.664], [8.583, 6.026, 7.33], [6.173, 2.807, 7.742], [4.992, 5.226, 9.726]]}}, "run_times": ["melt and quench on the learned potential PET-MAD-S 1.6, 6 runs (99 to 102 atoms): 4,426 to 4,807 s each on 4 vCPUs (AMD EPYC).", "r²SCAN+rVV10 relaxation in VASP, 6 runs (99 to 102 atoms): 264 to 382 s each on 16 vCPUs (AMD EPYC, Intel Xeon).", "r²SCAN response to a field in VASP, 4 runs (99 to 102 atoms): 745 to 1,126 s each on 16 vCPUs (AMD EPYC, Intel Xeon).", "r²SCAN+rVV10 force constants in VASP, 4 runs (99 to 102 atoms): 388 to 650 s each on 16 vCPUs (AMD EPYC, Intel Xeon).", "r²SCAN+rVV10 elastic constants in VASP, 6 runs (99 to 102 atoms): 512 to 782 s each on 16 vCPUs (AMD EPYC, Intel Xeon).", "HSE06 levels in VASP, 4 runs (99 to 102 atoms): 119 to 209 s each on 16 vCPUs (AMD EPYC).", "r²SCAN optical spectrum in VASP, 4 runs (99 to 102 atoms): 535 to 848 s each on 16 vCPUs (AMD EPYC, Intel Xeon)."]}